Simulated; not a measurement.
{"formula": "MgSiO3", "space_group": "Pbca", "property": "point defect", "of": {"defect": "Mg on Si's site", "site": ["Si", "8c", 0.2004, 0.0265, 0.8373]}, "method": {"name": "r²SCAN supercell at one k-point, searched from several starting structures in PBEsol, corrected for its size, and set against HSE06's band edges", "program": "VASP 6.6.1, with our DFT code for the band edges and the permittivity, and pydefect 0.10.1 for the correction", "known_error": "This sort of defect wasn't checked systematically, but donors' levels deeper than 0.1 eV were 0.4 eV from measured ones on average, and anion vacancies' 0.6 eV; formation energies were 0.5 eV off for Schottky and Frenkel pairs, nearly all in halides, and a like calculation of neutral oxygen vacancies was 0.8 eV off."}, "notes": ["The remaining notes are on the crystal's structure and ground state.", "The gap in r²SCAN is typically 20 to 30% too narrow, by our tests."], "caution": "Some of these results are doubtful; see the notes after them.", "values": {"host_band_gap_eV": 6.76, "stable_charges": null, "transition_levels": [{"charges": "+1/0", "above_valence_band_eV": null, "below_conduction_band_eV": null}, {"charges": "0/-1", "above_valence_band_eV": null, "below_conduction_band_eV": null}, {"charges": "-1/-2", "above_valence_band_eV": 3.0, "below_conduction_band_eV": 3.76}], "formation_energy_with_fermi_level_at_valence_band_top_eV": {"+1": 3.04, "0": null, "-1": 5.86, "-2": 8.86}, "formation_energy_with_fermi_level_in_mid_gap_eV": 2.1, "growth_for_these_energies": {"favours_the_defect": "most", "chemical_potentials_from_elements_at_0_K_eV": {"Mg": -5.11, "Si": -6.93}, "in_equilibrium_with": ["O₂ gas at 1000 K and 1 bar", "solid Mg₂SiO₄ from the Materials Project"]}, "opposite_growth": {"chemical_potentials_from_elements_at_0_K_eV": {"Mg": -1.75, "Si": 0.0}, "in_equilibrium_with": ["elemental Si", "solid SiO₂ from the Materials Project"], "adds_to_formation_energy_eV": 3.56}, "unpaired_electrons": {"+1": 1, "0": 0, "-1": 1, "-2": 0}, "capture_of_a_carrier": {"charge_before": -1, "captures": "electron", "zero_phonon_line_eV": 3.77, "relaxation_energy_eV": 1.29, "mean_phonon_energy_meV": 74, "huang_rhys_factor": 17.3, "classical_barrier_to_nonradiative_capture_eV": 1.19, "emission_peak_if_radiative_eV": 2.47, "emission_width_at_300_K_eV": 0.77}}, "structure": {"cell": {"a": 5.174, "b": 18.238, "c": 8.811}, "sites": [["Mg", "8c", 0.1359, 0.1241, 0.1543], ["Mg", "8c", 0.143, 0.1232, 0.5128], ["Si", "8c", 0.0497, 0.7284, 0.6582], ["Si", "8c", 0.2004, 0.0265, 0.8373], ["O", "8c", 0.0327, 0.6833, 0.1596], ["O", "8c", 0.0412, 0.6889, 0.4973], ["O", "8c", 0.1062, 0.5525, 0.6939], ["O", "8c", 0.1674, 0.1969, 0.7213], ["O", "8c", 0.1882, 0.5674, 0.9827], ["O", "8c", 0.1987, 0.5623, 0.3402]], "relaxed_in": "r²SCAN", "starting_structure": "a measured one from the Crystallography Open Database"}, "ground_state": {"method": "r²SCAN", "program": "our DFT code", "energy_above_hull_meV_per_atom": 0, "magnetic_order": "none"}, "notes_on_the_results": {"notes": ["Charges from +2 to −2 were calculated, in a supercell of 160 atoms whose images lie 10.2 Å apart. There, at one mean-value k-point, away from Γ, VASP relaxed 17 defect structures with PBEsol, and then, with r²SCAN, the best at each charge that the defect held. A relaxation stops, often at its first step in the second functional, once it is predicted to gain under 4 meV more in the first or 8 meV in the second, and that gain is counted. One that runs out of steps may have up to 50 meV left. The size correction (after Kumagai and Oba) uses a static permittivity of 6.5 to 7.3 by axis. Of two sites it is on the one that is lowest at a charge of −2, by 0.88 eV in PBEsol. Its other charges were started only there, and on another site its levels may differ.", "Aligned by the mean electrostatic potential, HSE06's valence-band top lies 0.87 eV below r²SCAN's, and its conduction-band bottom 0.22 eV above r²SCAN's, whose gap is 5.67 eV with the supercell's settings. Unless it is said below, a deep level stays put while those edges move, so its depth changes by that edge's shift.", "At a charge of −2, it has 4 O at 1.84 to 1.96 Å, where Si had 4 O at 1.59 to 1.68 Å. At a charge of −1, with one unpaired electron and 81% of the atoms' spin on one O, it has 4 O at 1.85 to 1.92 Å, where Si had 4 O at 1.59 to 1.68 Å. At a charge of +1, with one unpaired electron and 90% of the atoms' spin on two O, it has 6 O at 1.89 to 2.23 Å, where Si had 4 O at 1.59 to 1.68 Å, and lies 1.2 Å off the site, and one O atom has moved 1.2 Å off its site.", "At a charge of −1 the defect can capture an electron from the conduction-band bottom, which frees 3.77 eV. The atoms then move, by 1.9 amu^½ Å in mass-weighted distance, and give 1.29 eV to phonons, so the emission peaks at 2.47 eV. Of that relaxation, 0.31 eV is the correction for the cell's size, mostly for the ions' polarisation beyond it. The motion and its forces are only those within the cell. By the forces that set off that motion, the phonons' mean energy is 74 meV, and so the Huang–Rhys factor is 17. That makes the band 0.73 eV wide at half its height in the cold, and 0.77 eV at 300 K. The two states' parabolas cross 1.2 eV up, which is the classical barrier to capture without light. Any error in HSE06's gap passes into these energies. Stiff modes rule the phonons' mean energy, so the Huang–Rhys factor is a lower bound. The electron is taken from its band's edge, though by this method it first traps itself in this crystal, by 0.42 eV, which would lower the zero-phonon line by as much. In our tests in GaN, this method's emission peaks were 0.15 to 0.9 eV too low.", "The closed shell at a charge of 0 came out unstable beside a stable open one, from whose structure it wasn't started. So a lower form or spin of it may have been missed, and its energy and levels aren't settled.", "These numbers aren't settled, and are only for information. The charges that came out stable are +1, −1 and −2. With the Fermi level at the valence-band top, the formation energy came out at 3.35 eV at a charge of +2 and 4.80 eV at 0. Counted from the valence-band top, the runs put the level (+1/−1) at 1.41 eV.", "O₂ is taken as no richer than at 1000 K and 1 bar, and all else is at 0 K. With the Fermi level less than 2.33 eV below the conduction-band bottom its energy is below zero, so it would form until it had pushed the Fermi level back.", "Its structure at a charge of 0 isn't described here, and may differ by bonds that are broken or made. Only the nearest neighbours are listed, so longer bonds may be left out. HSE06 often makes so wide a gap too narrow, by a few tenths of an eV or, in the widest, by over 2 eV, so levels may lie further from one edge or both than is given, and one just inside the true gap may be missed. The edges' error also passes into the formation energies of charged states, and of those with a shallow or localised carrier.", "Another form of this crystal is 1 meV per atom lower, so this one may be unstable to a distortion that this supercell can't hold."]}, "run_times": {"this_property": ["Our DFT code, r²SCAN single point (80 atoms, 12 k-points): 13 s on 16 vCPUs (AMD EPYC).", "Our DFT code, HSE06 single point (80 atoms, 8 k-points): 2.8 min on 32 vCPUs (AMD EPYC).", "Our DFT code, r²SCAN single point with band energies (80 atoms, 24 k-points, bands at 4 k-points): 19 s on 16 vCPUs (AMD EPYC).", "Our DFT code, r²SCAN DFPT Γ-point phonons, permittivity and Born charges with their ground state (80 atoms, 12 k-points, further k-points of its own for the field's response): 6.1 min on 16 vCPUs (AMD EPYC).", "pydefect, finite-size charge corrections, 19 runs: 2 to 4 s each on 4 vCPUs, summing to 52 s.", "Its runs, timed or not, include those on the perfect crystal, and any on an element, but not those behind its hull of competing phases."]}}